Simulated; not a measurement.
{"formula": "MnSb2S4", "space_group": "C2/m", "property": "altermagnetism and spin splitting", "method": {"name": "r²SCAN+rVV10", "program": "dft", "known_error": "Its classing of a given order agreed with a second analysis for all 137 antiferromagnets in our tests, so it is as sure as the calculated order and structure."}, "notes": ["These values belong to the calculated collinear order, which may well not be the real one, and another order would have others.", "The values leave out spin–orbit coupling.", "The remaining notes are on the crystal's structure and ground state.", "A crystal with this formula and space group has been made, but this one began from another, predicted structure, and needn't have the same arrangement of atoms.", "A non-collinear magnetic order, of which none was calculated, may be lower.", "Without a U, the gap in r²SCAN+rVV10 of a compound with moments on an open d shell can be several times too narrow.", "r²SCAN+rVV10 can choose the wrong magnetic order, or give one to a crystal that really has none."], "structure": {"cell": {"a": 12.422, "b": 3.788, "c": 7.92, "beta": 108.21}, "sites": [["Mn", "2a", 0, 0, 0], ["Sb", "4i", 0.2446, 0, 0.7578], ["S", "4i", 0.136, 0, 0.3152], ["S", "4i", 0.3776, 0, 0.0659]], "relaxed_in": "r²SCAN+rVV10", "starting_structure": "a guess, made by putting other elements into another crystal's structure, and relaxing or resizing it with learned potentials"}, "values": {"is_altermagnet": false, "largest_spin_moment_within_a_sphere_μB": 4.29}, "ground_state": {"method": "r²SCAN+rVV10", "program": "dft", "energy_above_hull_meV_per_atom": 13, "magnetic_order": "antiferromagnetic"}, "notes_on_the_results": {"notes": ["In the calculated order, spins are opposed in all of the Mn–Mn pairs at 3.79 Å. The real crystal's pattern can be another.", "It isn't an altermagnet, since a translation takes one spin's atoms to the other's, which makes the two spins' bands the same at every k-point. None of the orders that were searched is one.", "The remaining notes are on the crystal's structure and ground state.", "Another structure of this formula, a measured one (COD 9011491) in space group Pnma, lies 11 meV per atom below the crystal."]}}